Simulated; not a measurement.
{"formula": "LiAgSnCl6", "space_group": "P-31c", "property": "Bader charges", "method": {"name": "r²SCAN, with Bader's analysis of the density", "program": "our DFT code", "known_error": "In our tests on over 100 crystals, our DFT code's and VASP's mean charges of an element differed by 0.01 e in the median, and by about 0.3 e at most, in perchlorates, where our DFT code's match a calculation with all the electrons."}, "notes": ["A Bader charge is not an oxidation state: in a salt it's usually smaller, and in an alloy it also counts how the atoms share the space.", "Our own script averages the atoms' charges, and gives any maximum of the density on a bond between two like atoms of a non-metal or metalloid to those atoms.", "The values leave out spin–orbit coupling.", "The remaining notes are on the crystal's structure and ground state.", "r²SCAN puts Cu's and Ag's filled d levels too high, so such a compound's gap is typically 1 to 2 eV too narrow, and can close."], "values": {"mean_charges_e": {"Li": 0.91, "Ag": 0.69, "Sn": 2.13, "Cl": -0.62}, "mean_basin_volumes_Å3": {"Li": 3.6, "Ag": 19.9, "Sn": 12.6, "Cl": 29.2}}, "structure": {"cell": {"a": 6.399, "c": 11.936}, "sites": [["Li", "2c", "1/3", "2/3", 0.25], ["Ag", "2b", 0, 0, 0], ["Sn", "2d", "2/3", "1/3", 0.25], ["Cl", "12i", 0.0112, 0.359, 0.6321]], "relaxed_in": "r²SCAN", "starting_structure": "a calculated one from the Alexandria database"}, "ground_state": {"method": "r²SCAN", "program": "our DFT code", "energy_above_hull_meV_per_atom": 8, "magnetic_order": "none"}, "run_times": {"this_property": ["Our DFT code, r²SCAN single point with Bader charges (18 atoms, 144 k-points): 34 s on 4 vCPUs (Intel Xeon)."]}}